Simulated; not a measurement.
{"formula": "CaPtP2O7", "space_group": "Imma", "property": "electronic permittivity and Born charges", "method": {"name": "HSE06 perturbation theory, with the ions held, on the structure from r²SCAN", "program": "dft", "known_error": "In our tests of HSE06 on 19 crystals without moments, the electronic permittivity was typically 2% from the measured one, and at worst 35% too low."}, "notes": ["The indices and the reflectance, at normal incidence, hold well below the gap and above the vibrations, and the polarisability is by Clausius and Mossotti's relation. A single permittivity is a mean over directions, and the single index and the reflectance follow from the mean electronic permittivity. The principal indices are listed lowest first, and the birefringence is their spread.", "Tensors have x along a and y in the plane of a and b, and a Born tensor is that of the atom at its site's listed position, with a row for each direction of the field. An element's sites are numbered in the structure's order.", "The structure's stability wasn't tested in HSE06.", "The values leave out spin–orbit coupling."], "caution": "Some of these results are doubtful; see the notes after them.", "values": {"electronic_permittivity": 3.32, "refractive_index": 1.82, "principal_refractive_indices": [1.728, 1.772, 1.956], "birefringence": 0.228, "reflectance_below_the_gap": 0.085, "electronic_polarisability_Å3_per_formula_unit": 14.5, "electronic_permittivity_tensor": [[3.82, 0, 0], [0, 2.99, 0], [0, 0, 3.14]], "born_charges_e": [{"site": "Ca", "mean": 2.78, "tensor": [[2.55, 0, 0], [0, 2.98, -0.5], [0, 0.01, 2.82]]}, {"site": "Pt", "mean": 1.51, "tensor": [[0.63, 0, -0.36], [0, 1.8, 0], [-0.3, 0, 2.1]]}, {"site": "P", "mean": 3.57, "tensor": [[3.61, 0, 0], [0, 3.37, -0.34], [0, -0.47, 3.73]]}, {"site": "O1", "mean": -1.57, "tensor": [[-0.95, 0, 0], [0, -2.46, 0], [0, 0, -1.29]]}, {"site": "O2", "mean": -1.73, "tensor": [[-1.18, 0, 0], [0, -1.75, 0.81], [0, 0.81, -2.26]]}, {"site": "O3", "mean": -1.6, "tensor": [[-1.77, 0.01, 0.55], [0.01, -1.39, 0.52], [0.54, 0.68, -1.65]]}]}, "structure": {"cell": {"a": 5.938, "b": 12.95, "c": 7.252}, "sites": [["Ca", "4a", 0, 0, 0], ["Pt", "4c", 0.25, 0.25, 0.25], ["P", "8h", 0, 0.1392, 0.561], ["O", "4e", 0, 0.25, 0.6608], ["O", "8h", 0, 0.0574, 0.7037], ["O", "16j", 0.2178, 0.1361, 0.4434]], "relaxed_in": "r²SCAN", "starting_structure": "a guess, made by putting other elements into another crystal's structure, and relaxing or resizing it with learned potentials"}, "ground_state": {"method": "r²SCAN", "program": "dft", "energy_above_hull_meV_per_atom": 9, "magnetic_order": "none"}, "notes_on_the_results": {"notes": ["Those differ slightly, which adds to the error of any difference between the runs, and can by itself fail a check.", "The field's first k-mesh was too coarse, so HSE06's response is from a finer one.", "Where the gap without exact exchange is narrow or closed, as it is here, HSE06's electronic permittivity can be far off.", "The remaining notes are on the crystal's structure and ground state.", "The crystal's relaxation began in space group Pnma with 44 atoms in the primitive cell, and ended within 0.03 Å of the higher symmetry of space group Imma.", "In our tests on compounds of Rh, Ir, Pd, Pt or Au with oxygen or a halogen, so narrow a gap in r²SCAN was typically 45 to 65% narrower than HSE06's, which may itself be too wide."]}, "run_times": {"this_property": ["HSE06 single point (22 atoms, 32 k-points): 34 s on 16 vCPUs (Intel Xeon).", "HSE06 DFPT permittivity and Born charges with their ground state (22 atoms, 32 k-points): 12 min on 32 vCPUs (Intel Xeon).", "r²SCAN DFPT permittivity and Born charges with their ground state (22 atoms, 32 k-points): 2.7 min on 16 vCPUs (Intel Xeon).", "r²SCAN DFPT permittivity and Born charges with their ground state (22 atoms, 135 k-points, 540-point k-mesh for the density and further k-points of its own for the field's response): 8.1 min on 16 vCPUs (Intel Xeon).", "HSE06 DFPT permittivity and Born charges with their ground state (22 atoms, 135 k-points, further k-points of its own for the field's response): 7.2 min on 32 vCPUs (Intel Xeon).", "Together these used 13 vCPU-hours."]}}